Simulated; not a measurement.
{"formula": "Ag2AlBO4", "space_group": "I-4", "property": "dielectric response", "method": {"name": "r²SCAN perturbation theory, at 0 K", "program": "dft", "known_error": "In our tests against measurements, in r²SCAN, electronic permittivities under 5, in transition metals' compounds, were typically 10% off (4 crystals), and static ones under 20 were 4% off (85, mostly measured at room temperature)."}, "notes": ["In our tests on crystals that have gaps under 1.5 eV and no Pb or Bi, the electronic permittivity was up to 40% off.", "The indices and the reflectance, at normal incidence, hold well below the gap and above the vibrations, and the polarisability is by Clausius and Mossotti's relation. A single permittivity is a mean over directions, and the single index and the reflectance follow from the mean electronic permittivity. The principal indices are listed lowest first, and the birefringence is their spread.", "Tensors have x along a and y in the plane of a and b, and a Born tensor is that of the atom at its site's listed position, with a row for each direction of the field. An element's sites are numbered in the structure's order.", "The listed frequencies are harmonic, at Γ and transverse, with each degenerate set given once. Stability away from Γ wasn't calculated.", "The static permittivity is for a cell that keeps its shape, so it leaves out any part from a piezoelectric strain.", "The remaining notes are on the crystal's structure and ground state.", "r²SCAN puts Cu's and Ag's filled d levels too high, so such a compound's gap is typically 0.8 to 1.5 eV too narrow, and can close."], "structure": {"cell": {"a": 4.837, "c": 7.427}, "sites": [["Ag", "2a", 0, 0, 0], ["Ag", "2c", 0, 0.5, 0.25], ["Al", "2b", 0, 0, 0.5], ["B", "2d", 0, 0.5, 0.75], ["O", "8g", 0.1141, 0.2762, 0.6354]], "relaxed_in": "r²SCAN", "starting_structure": "a calculated one from the Alexandria database"}, "values": {"static_permittivity": 10.1, "electronic_permittivity": 4.17, "ionic_permittivity": 5.92, "refractive_index": 2.04, "principal_refractive_indices": [2.027, 2.048, 2.048], "birefringence": 0.02, "reflectance_below_the_gap": 0.117, "electronic_polarisability_Å3_per_formula_unit": 10.7, "static_permittivity_tensor": [[9.68, 0, 0], [0, 9.68, 0], [0, 0, 10.9]], "electronic_permittivity_tensor": [[4.19, 0, 0], [0, 4.19, 0], [0, 0, 4.11]], "born_charges_e": [{"site": "Ag1", "mean": 1.31, "tensor": [[1.36, 0, 0], [0, 1.36, 0], [0, 0, 1.22]]}, {"site": "Ag2", "mean": 1.39, "tensor": [[1.48, 0.03, 0], [-0.03, 1.48, 0], [0, 0, 1.21]]}, {"site": "Al", "mean": 2.83, "tensor": [[2.85, 0.11, 0], [-0.11, 2.85, 0], [0, 0, 2.79]]}, {"site": "B", "mean": 2.67, "tensor": [[2.7, -0.32, 0], [0.32, 2.7, 0], [0, 0, 2.6]]}, {"site": "O", "mean": -2.05, "tensor": [[-1.86, 0.2, 0.17], [0.1, -2.33, -0.46], [0.11, -0.44, -1.96]]}], "infrared_active_frequencies_cm-1": [79, 83, 111, 161, 238, 429, 486, 512, 740, 762, 872, 876], "permittivity_that_each_adds": [0.01, 0.0, 1.43, 2.04, 0.06, 0.46, 0.77, 0.02, 0.0, 0.06, 0.34, 0.71], "other_optical_frequencies_cm-1": [407, 433, 919], "highest_polar_longitudinal_frequency_cm-1": 997}, "ground_state": {"method": "r²SCAN", "program": "dft", "energy_above_hull_meV_per_atom": 71, "magnetic_order": "none"}, "notes_on_the_results": {"notes": ["Of the 5.92 that the ions add to the mean permittivity, 2.04 comes from the vibration at 161 cm⁻¹ (kinetic energy 47% O, 31% Ag and 16% Al), 1.43 from that at 111 cm⁻¹ (43% O, 32% Ag and 18% Al) and 0.77 from that at 486 cm⁻¹ (53% O and 45% Al). The polar vibrations' mean frequency, weighted by what each adds and taken over inverse squares, is 170 cm⁻¹.", "The lowest optical vibration's kinetic energy is 90% Ag, and the highest one's 100% O."]}, "run_times": {"this_property": ["r²SCAN DFPT Γ-point phonons, permittivity and Born charges with their ground state (8 atoms, 6×6×6 k-mesh, further k-points of its own for the field's response): 28 s on 16 vCPUs (AMD EPYC)."]}}